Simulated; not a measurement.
{"formula": "Ag2HgGeS4", "space_group": "Pc", "property": "point defect", "of": {"defect": "interstitial H"}, "method": {"name": "HSE06 supercell at one k-point, with the atoms held where r²SCAN left them after a search in PBEsol, and corrected for its size", "program": "VASP 6.6.1, with our DFT code for the band gap and the permittivities, and pydefect 0.10.1 for the correction", "known_error": "Hydrogen's levels were 0.09 eV from measured ones on average in eight semiconductors."}, "notes": ["Charges from +1 to −1 were calculated, in a supercell of 48 atoms whose images lie 9.6 Å apart. There, at one mean-value k-point, away from Γ, VASP relaxed twelve defect structures with PBEsol, and then, with r²SCAN, the best at each charge that the defect held. A relaxation stops, often at its first step in the second functional, once it is predicted to gain under 4 meV more in the first or 8 meV in the second, and that gain is counted. One that runs out of steps may have up to 50 meV left. The size correction (after Kumagai and Oba) uses a static permittivity of 12.0 to 13.4 by axis.", "Only its likeliest places were calculated, so a lower one may have been missed. Only the nearest neighbours are listed, so longer bonds may be left out.", "A shallow level's depth isn't the hybrid's own, since the model takes its mass and permittivity from the study in r²SCAN.", "The remaining notes are on the crystal's structure and ground state.", "r²SCAN puts Cu's and Ag's filled d levels too high, so such a compound's gap is typically 0.6 to 1.1 eV too narrow, and can close."], "caution": "Some of these results are doubtful; see the notes after them.", "values": {"host_band_gap_eV": 1.54, "stable_charges": [1, 0], "transition_levels": [{"charges": "+1/0", "above_valence_band_eV": 1.52, "below_conduction_band_eV": 0.01, "kind": "shallow donor"}]}, "structure": {"cell": {"a": 6.661, "b": 6.928, "c": 10.405, "beta": 129.46}, "sites": [["Ag", "2a", 0, 0.1512, 0], ["Ag", "2a", 0.2283, 0.317, 0.7537], ["Hg", "2a", 0.7211, 0.3116, 0.2383], ["Ge", "2a", 0.491, 0.1822, 0.4975], ["S", "2a", 0.1596, 0.1835, 0.5001], ["S", "2a", 0.3676, 0.3322, 0.267], ["S", "2a", 0.6081, 0.1179, 0.9922], ["S", "2a", 0.8278, 0.3295, 0.7285]], "relaxed_in": "r²SCAN", "starting_structure": "a calculated one from the Materials Project"}, "ground_state": {"method": "r²SCAN", "program": "our DFT code", "energy_above_hull_meV_per_atom": 0, "magnetic_order": "none"}, "notes_on_the_results": {"notes": ["VASP then ran HSE06 on three of the defect's structures and on the perfect cell, with the atoms held. Those are the states that were stable in r²SCAN or might become so, and the hybrid hasn't tested any other charge. The valence-band top is the perfect cell's highest level, moved by r²SCAN's step from its k-point to the true top, and the gap of 1.5 eV is HSE06's by our DFT code. These values leave out spin–orbit coupling, which narrows the ground state's gap by 0.02 eV.", "As the Fermi level rises through the gap, the defect's charge goes from +1 to 0. (+1/0) is shallow: no deeper state of its electron was found, and a hydrogen-like model with a calculated band mass of 0.15 free-electron masses binds it by roughly 0.013 eV. No negative state was found to be stable in the gap (though the crossing (+1/−1) lies only 0.27 eV inside the conduction band).", "Counting from the valence-band top, the study from r²SCAN's energies, in the same gap, has (+1/0) shallow, about 0.013 eV from the conduction-band bottom by a hydrogen-like model.", "At a charge of +1, it has 1 S at 1.36 Å, and one Ag atom has moved 0.9 Å away from it.", "In HSE06 some of the charge is in a band at a charge of 0, so that state is left out.", "These further numbers aren't settled. A state at a charge of 0 isn't counted, since some of the charge is in a band. If it is counted, then by HSE06's own states, at +1, 0 and −1, (+1/0) lies 0.67 eV inside the conduction band. The energy of so spread an electron depends on the cell. At its one k-point, the perfect crystal's lowest empty level lies 0.89 eV above the conduction-band bottom, and the electron gains up to 0.12 eV by exchange with itself."]}, "run_times": {"this_property": ["Our DFT code, HSE06 single point with band energies (16 atoms, 54 k-points, bands at 1 k-point): 2.2 min on 32 vCPUs (AMD EPYC).", "Our DFT code, r²SCAN single point with band energies (16 atoms, 54 k-points, bands at 4 k-points): 20 s on 4 vCPUs (AMD EPYC 9R45).", "Our DFT code, r²SCAN DFPT Γ-point phonons, permittivity and Born charges with their ground state (16 atoms, 72 k-points, 294-point k-mesh for the density and further k-points of its own for the field's response): 9.4 min on 16 vCPUs (Intel Xeon).", "pydefect, finite-size charge corrections, 17 runs: 2 to 3 s each on 4 vCPUs (AMD EPYC), summing to 37 s.", "Its runs, timed or not, include those on the perfect crystal, and the semilocal search for the defect's structures."]}}